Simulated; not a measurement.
{"material": "PdSb₂ on CdTe(110)", "family": "metallic compounds on III–V and II–VI semiconductors", "design": {"semiconductor": "CdTe", "face": "(110)", "contact": "PdSb2"}, "name": "PdSb₂ on CdTe(110)", "semiconductor": "CdTe", "semiconductor_face": "(110)", "contact": "PdSb2", "contact_structure": "relaxed from COD 9012347", "contact_space_group": "Pa-3", "spin": "none, so any magnetic order is left out", "terminating_element": null, "segregated_element": null, "method": "Periodic cells of alternating semiconductor and contact, each with two interfaces and its own orientation of the contact, which takes the strain. The learned potential PET-MAD chose each cell's endings and arrangement. Our DFT code then relaxed all but the semiconductor's middle in r²SCAN (PAW, 480 eV). A barrier joins r²SCAN's Fermi level to the bulk's HSE06 band edges through the electrostatic potential in that middle, with spin–orbit coupling in the valence edge. It and the interface energy are means of the cell's two interfaces. The interface energy is against the bulk semiconductor and the strained contact, whose strain energy is the learned potential's, at the chemical potentials given, which are in the middle of any range that is left free, and against the pure element for any added atoms. That with no reservoir has each cell at the potentials that favour it least, of those that the two crystals allow. A relaxation has settled once its forces are under 0.12 eV/Å and the next step promises under 0.03 eV, or once they are under 0.35 eV/Å and two steps have gained under 0.03 eV.", "check_against_measurements": {"summary": "This method failed its comparison with measurements on such contacts. Against 47 published barriers of cleanly laid contacts on III–V crystals, nearly all pure metals and two on an antimony-covered face, it was 0.30 eV off (root mean square), and 0.19 eV too low on average. The difference between two contacts on one crystal was 0.22 eV off, which is worse than the 0.17 eV of predicting none, though the difference between two semiconductors under one metal did beat that. These compounds, the ordered alloys and interface energies are unchecked. So these values are this method's, and aren't known to be a real contact's.", "properties": {}}, "notes": ["with one cell, the barrier is that of the arrangement found, and another search could give a different one", "every interface is clean and at 0 K; the search lets the outer 3 to 4 Å of each crystal mix, which for a reactive metal can take up most or all of the contact, as that may be only 11 Å thick", "the search is short and can miss the lowest arrangement, and the barriers have no image lowering or band bending", "the k-mesh is shifted to leave out the zone's centre, so states at a band's very edge aren't sampled; a negative barrier means that the Fermi level lies in the band, and its size is rough", "VASP supplied the band edges' small steps from the k-mesh to the true extrema, and the spin–orbit shift", "the comparison with measurements above has no II–VI crystal; in a separate one, electron barriers on ZnS, ZnTe and CdTe were nearly 0.4 eV too low"], "electron_barrier_eV": 0.58, "hole_barrier_eV": 0.66, "hse06_band_gap_eV": 1.24, "interface_energy_J_per_m2": 0.68, "interface_energy_with_no_reservoir_J_per_m2": 0.79, "values_are": "means over the cells", "cells_without_a_result": 0, "barrier_standard_error_eV": 0.14, "barrier_standard_error_is": "from the 0.14 eV by which such a contact's cells usually scatter", "chemical_potentials_against_the_elements_eV": {"Cd": -0.57, "Te": -0.57, "Pd": -0.52, "Sb": -0.26}, "cells": [{"contact_face": "(110)", "contact_strains_percent": [0.6, 0.6], "area_angstrom2": 60.9, "formula": "Cd22Pd10Sb19Te23", "electron_barrier_eV": 0.58, "hole_barrier_eV": 0.66, "interface_energy_J_per_m2": 0.68, "rough_electron_barriers_at_the_semiconductors_upper_and_lower_faces_from_the_field_in_its_middle_eV": [0.47, 0.7], "k_mesh": [4, 4, 1], "largest_force_eV_per_angstrom": 0.067, "relaxation_settled": true, "thickest_mixed_layer_angstrom": 0.0, "contact_atoms": 29, "contact_atoms_over_3.6_angstrom_from_the_semiconductors": 18, "structure_from_the_learned_potential": {"lattice_angstrom": [[0.0, 6.561, 0.0], [-9.278, 0.0, 0.0], [0.031, -0.026, 37.371]], "species": ["Sb", "Sb", "Pd", "Sb", "Pd", "Sb", "Te", "Cd", "Te", "Te", "Cd", "Cd", "Te", "Te", "Cd", "Te", "Te", "Cd", "Cd", "Te", "Te", "Cd", "Cd", "Te", "Te", "Cd", "Cd", "Te", "Te", "Cd", "Cd", "Te", "Te", "Cd", "Cd", "Te", "Te", "Cd", "Cd", "Te", "Te", "Cd", "Cd", "Cd", "Te", "Te", "Cd", "Te", "Cd", "Cd", "Te", "Sb", "Sb", "Pd", "Pd", "Sb", "Sb", "Sb", "Sb", "Sb", "Pd", "Pd", "Sb", "Sb", "Pd", "Pd", "Sb", "Sb", "Sb", "Sb", "Sb", "Sb", "Pd", "Pd"], "cartesian_positions_angstrom": [[-2.427, 0.064, -15.274], [-4.799, 3.308, -15.216], [-4.747, 5.77, -14.161], [-1.33, 3.331, -14.234], [-0.198, 5.765, -14.154], [-8.327, 1.625, -14.063], [-4.693, 1.545, -12.992], [-7.093, 2.994, -11.701], [-4.764, 4.844, -11.596], [-9.189, 4.98, -11.562], [-2.353, 3.326, -11.528], [-4.655, 6.571, -9.326], [-2.313, 1.617, -9.287], [-6.956, 1.65, -9.21], [-9.246, 0.024, -9.223], [-4.623, 4.942, -6.976], [-0.019, 4.904, -6.94], [-2.337, 3.26, -6.968], [-6.944, 3.328, -6.922], [-2.32, 1.64, -4.639], [-6.959, 1.64, -4.639], [0.0, 0.0, -4.639], [-4.639, 0.0, -4.639], [0.0, 4.92, -2.32], [-4.639, 4.92, -2.32], [-6.959, 3.28, -2.32], [-2.32, 3.28, -2.32], [-6.959, 1.64, 0.0], [-2.32, 1.64, 0.0], [-4.639, 0.0, 0.0], [0.0, 0.0, 0.0], [-4.639, 4.92, 2.32], [0.0, 4.92, 2.32], [-2.32, 3.28, 2.32], [-6.959, 3.28, 2.32], [-2.32, 1.64, 4.639], [-6.959, 1.64, 4.639], [0.0, 0.0, 4.639], [-4.639, 0.0, 4.639], [-0.007, 4.879, 6.929], [-4.632, 4.962, 6.995], [-6.915, 3.302, 6.936], [-2.363, 3.274, 6.954], [0.023, 0.116, 9.106], [-2.371, 1.606, 9.266], [-6.906, 1.64, 9.249], [-4.666, 6.451, 9.436], [0.057, 5.092, 11.447], [-2.264, 3.331, 11.479], [-7.101, 3.15, 11.633], [-4.717, 4.737, 11.712], [-2.512, 0.78, 13.563], [-8.129, 1.829, 13.999], [-0.126, 6.008, 14.06], [-4.716, 5.869, 14.168], [-1.162, 3.508, 14.218], [-7.058, 5.012, 15.11], [-4.868, 1.742, 15.182], [-3.644, 4.89, 16.359], [-1.267, -0.022, 16.404], [-2.448, 2.408, 16.311], [-7.133, 2.552, 16.401], [-0.156, 3.282, 17.541], [-7.086, 0.021, 17.494], [-0.096, 5.72, 18.71], [-4.787, 5.726, 18.667], [-5.979, 3.31, 18.693], [-3.683, 1.618, 18.586], [-2.464, 4.911, 19.781], [-0.129, 1.608, 19.866], [-8.248, 4.896, 21.038], [-5.913, -0.003, 20.992], [-7.096, 2.44, 21.012], [-2.488, 2.454, 20.881]]}, "structure_relaxed_in_r2scan": {"lattice_angstrom": [[0.0, 6.561, 0.0], [-9.278, 0.0, 0.0], [0.026, -0.034, 37.383]], "species": ["Sb", "Sb", "Pd", "Sb", "Pd", "Sb", "Te", "Cd", "Te", "Te", "Cd", "Cd", "Te", "Te", "Cd", "Te", "Te", "Cd", "Cd", "Te", "Te", "Cd", "Cd", "Te", "Te", "Cd", "Cd", "Te", "Te", "Cd", "Cd", "Te", "Te", "Cd", "Cd", "Te", "Te", "Cd", "Cd", "Te", "Te", "Cd", "Cd", "Cd", "Te", "Te", "Cd", "Te", "Cd", "Cd", "Te", "Sb", "Sb", "Pd", "Pd", "Sb", "Sb", "Sb", "Sb", "Sb", "Pd", "Pd", "Sb", "Sb", "Pd", "Pd", "Sb", "Sb", "Sb", "Sb", "Sb", "Sb", "Pd", "Pd"], "cartesian_positions_angstrom": [[-2.423, 0.054, -15.175], [-4.806, 3.23, -15.209], [-4.78, 5.706, -14.172], [-1.297, 3.308, -14.247], [-0.135, 5.732, -14.166], [-8.307, 1.608, -14.067], [-4.671, 1.482, -12.99], [-7.123, 2.991, -11.764], [-4.78, 4.82, -11.598], [-9.212, 5.012, -11.555], [-2.329, 3.344, -11.525], [-4.681, 6.59, -9.36], [-2.323, 1.62, -9.281], [-6.965, 1.684, -9.232], [-9.241, 0.038, -9.207], [-4.632, 4.96, -6.993], [-0.024, 4.906, -6.938], [-2.353, 3.269, -6.971], [-6.944, 3.334, -6.926], [-2.32, 1.64, -4.639], [-6.959, 1.64, -4.639], [0.0, 0.0, -4.639], [-4.639, 0.0, -4.639], [0.0, 4.92, -2.32], [-4.639, 4.92, -2.32], [-6.959, 3.28, -2.32], [-2.32, 3.28, -2.32], [-6.959, 1.64, 0.0], [-2.32, 1.64, 0.0], [-4.639, 0.0, 0.0], [0.0, 0.0, 0.0], [-4.639, 4.92, 2.32], [0.0, 4.92, 2.32], [-2.32, 3.28, 2.32], [-6.959, 3.28, 2.32], [-2.32, 1.64, 4.639], [-6.959, 1.64, 4.639], [0.0, 0.0, 4.639], [-4.639, 0.0, 4.639], [-0.012, 4.887, 6.932], [-4.627, 4.974, 6.996], [-6.914, 3.324, 6.924], [-2.367, 3.276, 6.952], [0.022, 0.151, 9.086], [-2.373, 1.633, 9.278], [-6.905, 1.671, 9.236], [-4.675, 6.475, 9.437], [0.111, 5.171, 11.455], [-2.228, 3.456, 11.427], [-7.128, 3.137, 11.648], [-4.741, 4.748, 11.696], [-2.491, 0.733, 13.687], [-8.158, 1.818, 14.022], [-0.122, 5.972, 14.121], [-4.705, 5.871, 14.186], [-1.195, 3.501, 14.166], [-7.045, 4.947, 15.121], [-4.907, 1.832, 15.076], [-3.642, 4.939, 16.388], [-1.241, -0.046, 16.462], [-2.494, 2.39, 16.266], [-7.12, 2.472, 16.423], [-0.17, 3.227, 17.51], [-7.054, -0.045, 17.522], [-0.092, 5.699, 18.731], [-4.77, 5.701, 18.685], [-5.963, 3.242, 18.688], [-3.652, 1.614, 18.61], [-2.457, 4.907, 19.86], [-0.151, 1.6, 19.87], [-8.21, 4.882, 21.037], [-5.887, -0.036, 20.982], [-7.101, 2.396, 21.007], [-2.48, 2.404, 20.907]]}}], "notes_on_the_results": {"notes": ["the search could add or remove atoms at the chemical potentials given, as if from a reservoir, and the interface energy includes what that gained; had the two crystals been their only source, with pure elements left over, the same cells would give 0.79 J/m², or less if those elements reacted in turn", "the calculated gap is 0.2 to 0.4 eV narrower than the measured one"]}, "run_times": ["structure search with the learned potential PET-MAD (74 atoms): 450 s on 16 vCPUs (AMD EPYC).", "r²SCAN relaxation in our DFT code (74 atoms): 105 s on 16 vCPUs (AMD EPYC).", "r²SCAN single point in our DFT code (74 atoms): 380 s on 16 vCPUs (AMD EPYC)."]}